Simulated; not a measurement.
{"formula": "Ag3BiO4", "space_group": "P-43n", "property": "optical response and colour of a metal", "method": {"name": "r²SCAN", "program": "dft", "known_error": "In our tests on 21 metals, its reflectance near 633 nm missed the measured one by 4 percentage points in the median, but by 19 to 28 in copper, TiN and AuAl₂, and in an earlier test by 38 in VN."}, "notes": ["The spectrum is that of independent particles, without local fields or spin–orbit coupling. The free electrons' damping isn't calculated, but taken as 0.1 eV. The transitions between bands are smeared by 0.1 eV, and their lifetimes, which would smooth peaks and dips, are left out.", "A reflectance is a flat surface's at normal incidence, and the colour is that of its mirror reflection in daylight. They and ε are means over polarisations. The film is free-standing and has that mean ε, and the sunlight is AM1.5G. The sphere is far smaller than the wavelength, and a value for a range is a mean over photon energy.", "r²SCAN puts the filled d bands of Ag too high, so any transitions from them begin too low, in a true metal by some tenths of an eV.", "The lowest plasmon is taken as the first energy at which ε₁ rises through zero with an ε₂ under 2, or under 5 if that zero is sharp. The strongest peak of energy loss can lie far higher."], "values": {"unscreened_plasma_energy_of_free_electrons_eV": 2.07, "lowest_plasmon_eV": 1.25, "interband_onset_eV": null, "width_of_clear_window_above_plasmon_eV": 0.09, "reflectance_percent": {"450 nm": 33, "550 nm": 28, "633 nm": 22, "650 nm": 21}, "permittivity_at_633_nm": {"ε1": 7.0, "ε2": 2.0}, "interband_ε2": {"0.5 eV": 30, "0.75 eV": 13, "1 eV": 5.1, "1.25 eV": 0.81, "1.5 eV": 1.5, "2 eV": 2.0, "3 eV": 6.7, "5 eV": 4.8}, "colour_CIELAB": {"L*": 60, "a*": -7, "b*": -7, "C*": 10}, "sunlight_absorbed_by_an_opaque_piece_percent": 67, "daylight_through_a_10_nm_film_percent": 60, "absorption_of_a_small_sphere_in_water_um2_per_um3": {"400 to 700 nm": 10, "700 to 1350 nm": 13}, "mean_interband_ε2_from_800_to_2500_nm": 7.8}, "structure": {"cell": {"a": 6.133}, "sites": [["Ag", "6c", 0.25, 0.5, 0], ["Bi", "2a", 0, 0, 0], ["O", "8e", 0.2209, 0.2209, 0.2209]], "relaxed_in": "r²SCAN", "starting_structure": "a guess, made by putting other elements into another crystal's structure, and relaxing or resizing it with learned potentials"}, "ground_state": {"method": "r²SCAN", "program": "dft", "energy_above_hull_meV_per_atom": 98, "magnetic_order": "none"}, "notes_on_the_results": {"notes": ["With the transitions between bands, the lowest plasmon lies at 1.25 eV, where the mean ε₁ rises through zero and ε₂, with the free electrons' part, is 1.0.", "Up to 8 eV, the mean ε₂ of the transitions between bands has local peaks of 8.7 at 2.8 eV, 9.9 at 4.2 eV and 7.0 at 5.9 eV. It is already over 1 at 0.3 eV, the lowest energy that is looked at, so no onset is given. It stays under 1 from the plasmon up to 1.34 eV, which is a clear window of 0.09 eV, less than the transitions are smeared by.", "Between 0.5 and 5 eV, a small sphere of it in water absorbs with its most prominent peak at 1.14 eV, where its cross-section for each volume is 60 μm² per μm³ and ε is −3.1 + 1.9i. The sphere's plasmon needs ε₁ near −3.5 and a small ε₂."]}, "run_times": {"this_property": ["r²SCAN single point with independent-particle optics (16 atoms, 256 k-points, 71 empty bands): 19 min on 4 vCPUs (AMD EPYC)."]}}